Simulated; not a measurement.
{"formula": "MgCd4S5", "space_group": "R3m", "property": "point defect", "of": {"defect": "F on S's site", "site": ["S", "3a", 0, 0, 0.3476]}, "method": {"name": "r²SCAN+rVV10 supercell at one k-point, searched from several starting structures in PBEsol, corrected for its size, and set against HSE06's band edges", "program": "VASP 6.6.1, with our DFT code for the band edges and the permittivity, and pydefect 0.10.1 for the correction", "known_error": "Twenty donors' levels were 0.15 eV from measured ones on average, but the seven deeper than 0.1 eV were 0.4 off and the worst 1.4; formation energies were 0.5 eV off for Schottky and Frenkel pairs, nearly all in halides, and a like calculation of neutral oxygen vacancies was 0.8 eV off."}, "notes": ["Charges from +1 to −1 were calculated, in a supercell of 70 atoms whose images lie 10.9 Å apart. There, at one mean-value k-point, away from Γ, VASP relaxed twelve defect structures with PBEsol, and then, with r²SCAN+rVV10, the best at each charge that the defect held. A relaxation stops, often at its first step in the second functional, once it is predicted to gain under 4 meV more in the first or 8 meV in the second, and that gain is counted. One that runs out of steps may have up to 50 meV left. The size correction (after Kumagai and Oba) uses a static permittivity of 8.2 to 8.3 by axis. Of three sites it is on the one that is lowest at a charge of +1, by 0.44 and 0.44 eV in PBEsol. Its other charges were started only there, and on another site its levels may differ. Of the five sites that S has, only three were calculated.", "F₂ is taken as no richer than at 1000 K and 1 bar, and all else is at 0 K.", "Only the nearest neighbours are listed, so longer bonds may be left out.", "The remaining notes are on the crystal's structure and ground state.", "The gap in r²SCAN+rVV10 is typically 20 to 30% too narrow, by our tests."], "values": {"host_band_gap_eV": 2.39, "stable_charges": [1, -1], "transition_levels": [{"charges": "+1/-1", "above_valence_band_eV": 2.12, "below_conduction_band_eV": 0.27}], "formation_energy_with_fermi_level_at_valence_band_top_eV": {"+1": 0.15, "0": 2.38, "-1": 4.38}, "formation_energy_with_fermi_level_in_mid_gap_eV": 1.34, "growth_for_these_energies": {"favours_the_defect": "most", "chemical_potentials_from_elements_at_0_K_eV": {"F": -4.89, "S": -1.57}, "in_equilibrium_with": ["the phases into which the crystal would decompose, in its place", "elemental Cd", "solid CdS from the Materials Project", "solid MgF₂ from the Materials Project"]}, "capture_of_a_carrier": {"charge_before": -1, "captures": "hole", "zero_phonon_line_eV": 2.0, "relaxation_energy_eV": 0.78, "mean_phonon_energy_meV": 26, "huang_rhys_factor": 29.6, "classical_barrier_to_nonradiative_capture_eV": 0.47, "emission_peak_if_radiative_eV": 1.21, "emission_width_at_300_K_eV": 0.49}}, "structure": {"cell": {"a": 4.108, "c": 50.325}, "sites": [["Mg", "3a", 0, 0, 0], ["Cd", "3a", 0, 0, 0.2], ["Cd", "3a", 0, 0, 0.398], ["Cd", "3a", 0, 0, 0.6008], ["Cd", "3a", 0, 0, 0.7991], ["S", "3a", 0, 0, 0.1497], ["S", "3a", 0, 0, 0.3476], ["S", "3a", 0, 0, 0.5506], ["S", "3a", 0, 0, 0.7488], ["S", "3a", 0, 0, 0.9515]], "relaxed_in": "r²SCAN+rVV10", "starting_structure": "a calculated one from the Alexandria database"}, "ground_state": {"method": "r²SCAN+rVV10", "program": "our DFT code", "energy_above_hull_meV_per_atom": 16, "magnetic_order": "none"}, "notes_on_the_results": {"notes": ["Aligned by the mean electrostatic potential, HSE06's valence-band top lies 0.38 eV below r²SCAN+rVV10's, and its conduction-band bottom 0.23 eV above r²SCAN+rVV10's, whose gap is 1.77 eV with the supercell's settings. Unless it is said below, a deep level stays put while those edges move, so its depth changes by that edge's shift.", "The level (+1/−1) takes more than one electron at once (negative U), and there the charge 0 lies 0.12 eV higher.", "At a charge of +1, it has 2 Mg at 1.95 Å, where S had 3 Mg at 2.48 Å and 1 Cd at 2.54 Å (of which 1 Mg is now 3.80 Å away and 1 Cd is now 3.59 Å away), and lies 0.8 Å off the site. At a charge of −1, it has 2 Mg at 1.90 Å, where S had 3 Mg at 2.48 Å and 1 Cd at 2.54 Å (of which 1 Mg is now 3.64 Å away and 1 Cd is now 3.03 Å away), and lies 1.5 Å off the site, and one Cd atom has moved 0.9 Å towards the defect's site.", "These energies put the crystal 16 meV per atom above its competing phases of other formulas, which is within the functional's error, so it is taken as level with them, which narrows the chemical potentials' range or fixes them.", "At a charge of −1 the defect can capture a hole from the valence-band top, which frees 2.00 eV. The atoms then move, by 6.7 amu^½ Å in mass-weighted distance, and give 0.78 eV to phonons, so the emission peaks at 1.21 eV. Of that relaxation, 0.10 eV is the correction for the cell's size, mostly for the ions' polarisation beyond it. The motion and its forces are only those within the cell. By the forces that set off that motion, the phonons' mean energy is 26 meV, and so the Huang–Rhys factor is 30. That makes the band 0.34 eV wide at half its height in the cold, and 0.49 eV at 300 K. The two states' parabolas cross 0.47 eV up, which is the classical barrier to capture without light. Any error in HSE06's gap passes into these energies. This capture is at the level (0/−1), 2.00 eV above the valence-band top and 0.39 eV below the conduction-band bottom. That isn't among the levels above, since the state at a charge of 0 misses being stable by 0.12 eV where it comes nearest. In that state, with one unpaired electron and 35% of the atoms' spin on one Cd, it has 2 Mg at 1.93 Å, where S had 3 Mg at 2.48 Å and 1 Cd at 2.54 Å (of which 1 Mg is now 3.45 Å away and 1 Cd is now 3.01 Å away), and lies 1.1 Å off the site. Stiff modes rule the phonons' mean energy, so the Huang–Rhys factor is a lower bound. In our tests in GaN, this method's emission peaks were 0.15 to 0.9 eV too low."]}, "run_times": {"this_property": ["Our DFT code, r²SCAN single point, 2 runs (10 atoms): 7 s (49 k-points) and 14 s (196 k-points) on 4 vCPUs (AMD EPYC).", "Our DFT code, r²SCAN single point with band energies, 3 runs (10 atoms): from 8 s (49 k-points, bands at 3 k-points) to 14 s (49 k-points, bands at 28 k-points) on 4 vCPUs (AMD EPYC), summing to 35 s.", "Our DFT code, HSE06 single point (10 atoms, 49 k-points): 30 s on 16 vCPUs (AMD EPYC).", "Our DFT code, r²SCAN DFPT Γ-point phonons, permittivity and Born charges with their ground state (10 atoms, 100 k-points, further k-points of its own for the field's response): 67 s on 16 vCPUs (AMD EPYC).", "pydefect, finite-size charge corrections, 13 runs: 2 to 4 s each on 4 vCPUs, summing to 32 s.", "Its runs, timed or not, include those on the perfect crystal, and any on an element, but not those behind its hull of competing phases."]}}